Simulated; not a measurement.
{"formula": "Pd(IO3)2", "space_group": "Pbca", "property": "relaxed structure and ground state", "method": {"name": "optB86b-vdW", "program": "VASP 6.6.1", "in_general": "The crystal is relaxed with density functional theory in VASP, a plane-wave PAW code, using optB86b-vdW, a nonlocal van der Waals functional, with spin. DFT starts from a learned potential's guess (PET-MAD or PET-OMat) where that lies near the starting structure, and from the starting structure too where the guess goes far. A few collinear magnetic orders are tried wherever a moment survives, and the relaxation keeps the starting symmetry unless such an order lowers it. All this is at 0 K, for perfectly ordered crystals, without zero-point energy, spin–orbit coupling or a Hubbard U. VASP gives the energies, forces and stresses, and our own optimiser moves the atoms and the cell, with the stress corrected for the finite cutoff."}, "structure": {"cell": {"a": 5.767, "b": 5.977, "c": 15.136}, "sites": [["Pd", "4a", 0, 0, 0], ["I", "8c", 0.0327, 0.0806, 0.3468], ["O", "8c", 0.1242, 0.6696, 0.6051], ["O", "8c", 0.1823, -0.0167, 0.4475], ["O", "8c", 0.2379, 0.7282, 0.2846]], "relaxed_in": "optB86b-vdW", "starting_structure": "a measured one from the Crystallography Open Database", "before_relaxation": {"space_group": "Pbca", "cell": {"a": 5.839, "b": 6.037, "c": 15.071}, "sites": [["Pd", "4a", 0, 0, 0], ["I", "8c", 0.0369, 0.0905, 0.3486], ["O", "8c", 0.1213, 0.6716, 0.6045], ["O", "8c", 0.1838, 0.0044, 0.448], ["O", "8c", 0.2449, 0.7341, 0.2859]]}}, "values": {"volume_Å3_per_atom": 14.49, "density_g_per_cm3": 5.81, "formation_energy_eV_per_atom": -0.383, "band_gap_eV": 1.02, "least_direct_gap_eV": 1.16, "magnetic_order": "none"}, "measured": ["Measured at an unlisted temperature: a = 5.839 Å, b = 6.037 Å and c = 15.071 Å (Sun et al., Inorganic Chemistry, 2010; COD 4316838). The relaxed volume is 1.8% smaller. In the measured cell, the relaxed fractional coordinates put every atom within 0.13 Å of its measured place."], "notes_on_the_results": {"notes": ["Relaxed Pd(IO₃)₂: space group Pbca, 36 atoms in the primitive cell, 14.49 Å³ per atom, 5.81 g/cm³", "Neighbours: Pd has 4 O (2 at 2.00 and 2 at 2.02 Å) [PdO₄ square]. I has 3 O (2 at 1.85 and 1 at 1.89 Å) [IO₃ trigonal pyramid]. O1 has 1 I at 1.89 Å and 1 Pd at 2.02 Å (I–O–Pd 122°). O2 has 1 I at 1.85 Å and 1 Pd at 2.00 Å (I–O–Pd 138°). O3 has 1 I at 1.85 Å.", "The strongest bonds, judged by their lengths, form layers, and the shortest contact between those is I–O at 2.68 Å.", "Formation energy: −0.383 eV per atom, from fcc Pd (space group Fm-3m, ferromagnetic in optB86b-vdW, unlike the real metal), solid I₂ (space group Cmce) and O₂ molecules.", "Magnetism: no moments survive from a start with parallel spins.", "Band gap (optB86b-vdW): 1.02 eV, indirect, from the zone-boundary point k = (0.5, 0.5, 0.5) to a point near k = (0, 0.21, 0). The least direct gap is 1.16 eV, at a point near k = (0, 0.17, 0). Here k is in the reciprocal axes of the conventional cell."]}, "run_times": {"this_calculation": ["The learned potential PET-MAD, first guess at the structure, which DFT may not use (36 atoms): 17 s on 4 vCPUs (Intel Xeon).", "VASP, optB86b-vdW single point (36 atoms, 12 k-points, spin-polarised, light settings): 2.4 min on 32 vCPUs (AMD EPYC).", "The learned potential PET-OMat, finite-difference Hessian to precondition DFT's relaxation, 2 runs (36 atoms): 10 to 12 s each on 4 vCPUs (Intel Xeon).", "VASP, optB86b-vdW relaxation, 2 runs (36 atoms): 9.6 min (12 k-points, 7 steps) and 14 min (36 k-points, 3 steps) on 32 vCPUs (AMD EPYC).", "VASP, optB86b-vdW single point with band energies (36 atoms, 18 k-points, bands at 79 k-points): 14 min on 32 vCPUs (AMD EPYC).", "Together these used 21 vCPU-hours."]}}